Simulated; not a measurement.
{"formula": "Sr2IrSn8", "space_group": "P4/mmm", "property": "Bader charges", "method": {"name": "r²SCAN, with Bader's analysis of the density", "program": "our DFT code", "known_error": "In our tests on over 100 crystals, our DFT code's and VASP's mean charges of an element differed by 0.01 e in the median, and by about 0.3 e at most, in perchlorates, where our DFT code's match a calculation with all the electrons."}, "notes": ["Sites are numbered by element in the order of the structure's list, and are given only where an element's atoms differ by 0.05 e or more.", "A Bader charge is not an oxidation state: in a salt it's usually smaller, and in an alloy it also counts how the atoms share the space.", "Our own script averages the atoms' charges, and gives any maximum of the density on a bond between two like atoms of a non-metal or metalloid to those atoms.", "Electrons between the atoms, as in an electride, count as an atom's unless the density has a maximum there.", "The values leave out spin–orbit coupling.", "The remaining notes are on the crystal's structure and ground state.", "r²SCAN puts grey tin, the reference for Sn, about 0.1 eV per atom too far below white tin, the metal (against the real difference in Mehl et al., arXiv:2010.07168). So a metal's formation energy can be about 0.1 eV too high for each Sn atom, as our fit to measured intermetallics also finds, with a wide scatter. That changes its energy above the hull only where elemental Sn is a competing phase."], "values": {"mean_charges_e": {"Sr": 1.3, "Ir": -1.25, "Sn": -0.17}, "charges_of_unlike_sites_e": {"Sn1": -0.42, "Sn2": -0.42, "Sn3": 0.08}, "mean_basin_volumes_Å3": {"Sr": 18.5, "Ir": 24.5, "Sn": 28.5}}, "structure": {"cell": {"a": 4.769, "c": 12.734}, "sites": [["Sr", "2g", 0, 0, 0.3046], ["Ir", "1a", 0, 0, 0], ["Sn", "2e", 0, 0.5, 0.5], ["Sn", "2h", 0.5, 0.5, 0.302], ["Sn", "4i", 0, 0.5, 0.1176]], "relaxed_in": "r²SCAN", "starting_structure": "a calculated one from the Alexandria database"}, "ground_state": {"method": "r²SCAN", "program": "our DFT code", "energy_above_hull_meV_per_atom": 93, "magnetic_order": "none"}, "run_times": {"this_property": ["Our DFT code, r²SCAN single point with Bader charges (11 atoms, 324 k-points): 27 s on 4 vCPUs (AMD EPYC)."]}}